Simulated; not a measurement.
{"material": "CuNbTe2", "space_group": "P2_1/m (11)", "method": "Plane-wave PAW DFT in our DFT code, on a perfect, fully ordered crystal, which may really be disordered, or stable only at another pressure or temperature. The main method, r²SCAN, relaxed it at 0 K within its space group, and searched its primitive cell for a lower electronic or magnetic state. Its Fermi surface is in r²SCAN, PBEsol, LAK (the meta-GGA of Lebeda, Aschebrock and Kümmel), HSE06 and r²SCAN with spin–orbit coupling, all from that structure and any moments, with no further search. Spin–orbit coupling is left out unless it's named. The interpolated bands were cut into sheets at a row of energies, for a thermal mean at 295 K, and Chambers's formula was summed over the electrons' semiclassical orbits on them, without magnetic breakdown. Except in any section on phonons, the scattering isn't calculated. Every state is assumed to have either the same mean free path λ or the same relaxation time, whose size then cancels from the weak-field Hall coefficient.", "definitions": "The Hall tensor R is that of E = (R B) × J, and is negative for electrons. Its mean is a third of its trace. The Hall density is 1/|eR|, from that mean, and counts the carriers only for a single round pocket. ρλ is the resistivity times an equal path, and its mean is that of the mean conductivity. The Hall mobility is the size of the mean R over the mean resistivity, so in an anisotropic metal it mixes directions. It's left out where the anisotropy is extreme, or puts it above the mobility for every choice of axes. The ballistic conductance is per area of the named plane. x lies along a, y in the plane of a and b, and z at right angles to both.", "tests": "Our tests, as shares of a Hall tensor's largest component (or of 0.5e-10 m³/C, if that is more), for assumed scattering: in the main method, finer meshes and sheets moved about 4,000 metals' tensors at 0 K by a median 0.3%, about one in 100 by over 10%, and the worst by 56%. Our own sum over the triangles stands in for the orbits where the usual sheets failed, where ρλ differs over tenfold between directions, or where the tensors at 0 and 295 K lie very far apart. In PBEsol, VASP with BoltzTraP2 repeated 131 cells of up to 8 atoms within a median 2.5% for equal paths and 5% for equal times, though a tenth were over about 20% off, and the worst 73%. The finer settings moved the mean transverse magnetoresistance at 100 T nm by a median 0.3% of itself and up to 20%, where it's over 0.001%. HSE06's k-mesh is twice as coarse as the others', and neither it nor the phonons' meshes were tested.", "lab_check": "Our Hall coefficients missed their lab check, which was fixed beforehand for equal paths. In 15 nonmagnetic compounds at room temperature, two of them silicides and none an aluminide, the main method's differed from the measured ones by a median 59%, with one sign wrong, and 5 of 14 elements' signs were wrong too. For equal times the compounds' differed by 57%, with no sign wrong. With the phonons' own scattering they differed by 39%, with no sign wrong, in the 14 that gave a value. Most of the measurements are of films or were read off figures, and three doubtful ones were left out. Other studies of three of our worst misses, which we looked for only afterwards, differ from those used by up to tenfold and lie nearer to ours, so these figures may overstate our errors up to twofold.", "doubts": ["Some of these results are doubtful; see the notes after them."], "with_the_phonons'_scattering": "Its phonons weren't calculated, so its stability is unchecked too.", "Hall_coefficient_at_295_K_for_assumed_scattering_1e-10_m3_C": {"r²SCAN": {"equal_mean_free_paths": {"xx": -0.4, "xz": 6.85, "yy": 4.7, "zx": 5.77, "zz": 3.19, "mean": 2.5}, "equal_relaxation_times": {"xx": -0.873, "xz": 6.96, "yy": 6.04, "zx": 6.89, "zz": 3.53, "mean": 2.9}}, "PBEsol": {"equal_mean_free_paths": {"xx": -2.58, "xz": 6.72, "yy": 3.46, "zx": 5.54, "zz": 1.67, "mean": 0.851}, "equal_relaxation_times": {"xx": -5.33, "xz": 8.24, "yy": 3.28, "zx": 6.77, "zz": 2.74, "mean": 0.227}}, "LAK": {"equal_mean_free_paths": {"xx": -1.19, "xz": 7.5, "yy": 5.46, "zx": 6.19, "zz": 3.53, "mean": 2.6}, "equal_relaxation_times": {"xx": -1.15, "xz": 7.67, "yy": 6.79, "zx": 7.72, "zz": 3.99, "mean": 3.21}}, "HSE06": {"equal_mean_free_paths": {"xx": 2.21, "xz": 5.87, "yy": 8.36, "zx": 5.61, "zz": 3.77, "mean": 4.78}, "equal_relaxation_times": {"xx": 2.86, "xz": 4.76, "yy": 10.3, "zx": 5.78, "zz": 3.98, "mean": 5.71}}, "r²SCAN with spin–orbit coupling": {"equal_mean_free_paths": {"xx": -4.73, "xz": 6.89, "yy": 3.45, "zx": 4.38, "zz": 1.46, "mean": 0.06}, "equal_relaxation_times": {"xx": -10.8, "xz": 8.54, "yy": 0.052, "zx": 3.75, "zz": 0.526, "mean": -3.41}}}, "its_mean_for_equal_paths": {"sign": "All 5 methods with a value have it positive, though they share that assumption.", "range_across_methods_1e-10_m3_C": 4.72, "as_percent_of_their_mean_size": 220.0, "equal_times_give_the_opposite_sign_in": ["r²SCAN with spin–orbit coupling"]}, "from_that_mean": {"r²SCAN": {"sign": "as of holes", "Hall_density_1e22_per_cm3": 2.5, "Hall_density_per_atom": 0.567, "Hall_mobility_for_each_nm_of_path_cm2_V_s": 0.615}, "PBEsol": {"sign": "as of holes", "Hall_density_1e22_per_cm3": 7.34, "Hall_density_per_atom": 1.66, "Hall_mobility_for_each_nm_of_path_cm2_V_s": 0.222}, "LAK": {"sign": "as of holes", "Hall_density_1e22_per_cm3": 2.4, "Hall_density_per_atom": 0.544, "Hall_mobility_for_each_nm_of_path_cm2_V_s": 0.62}, "HSE06": {"sign": "as of holes", "Hall_density_1e22_per_cm3": 1.31, "Hall_density_per_atom": 0.296, "Hall_mobility_for_each_nm_of_path_cm2_V_s": 1.09}}, "by_band_in_r²SCAN_for_equal_paths": {"about": "The bands near the Fermi level, upwards in energy, but for those with next to no part. Two that a screw axis sticks together on a face of the zone count as one.", "bands": [{"percent_of_the_conductivity": 47.0, "part_of_the_mean_Hall_coefficient_1e-10_m3_C": 10.7}, {"percent_of_the_conductivity": 53.0, "part_of_the_mean_Hall_coefficient_1e-10_m3_C": -8.23}]}, "magnetoresistance": {"about": "The rise of the resistivity in a field, in % and to no finer than 0.001, for equal paths. It depends only on the field times the path. A mean is over fields and currents along x, y and z. These values have no lab check.", "transverse_mean": {"r²SCAN": {"100 T nm": 2.0, "1000 T nm": 55.0}, "PBEsol": {"100 T nm": 2.1, "1000 T nm": 55.0}, "LAK": {"100 T nm": 2.0, "1000 T nm": 54.0}, "HSE06": {"100 T nm": 2.0, "1000 T nm": 58.0}, "r²SCAN with spin–orbit coupling": {"100 T nm": 1.4, "1000 T nm": 56.0}}, "longitudinal_mean": {"r²SCAN": {"100 T nm": 0.98, "1000 T nm": 23.0}, "PBEsol": {"100 T nm": 1.0, "1000 T nm": 24.0}, "LAK": {"100 T nm": 1.0, "1000 T nm": 24.0}, "HSE06": {"100 T nm": 1.1, "1000 T nm": 25.0}, "r²SCAN with spin–orbit coupling": {"100 T nm": 0.66, "1000 T nm": 22.0}}, "in_r²SCAN_at_100_T_nm": {"field along x": {"current along x": 1.0, "current along y": 3.7, "current along z": 2.3}, "field along y": {"current along x": 1.4, "current along y": 0.83, "current along z": 1.5}, "field along z": {"current along x": 1.3, "current along y": 1.9, "current along z": 1.1}}}, "Fermi_surface": {"r²SCAN": {"rho_lambda_1e-16_ohm_m2": {"xx": 52.6, "xz": -22.1, "yy": 40.4, "zx": -22.1, "zz": 48.3, "mean": 40.6}, "mean_speed_1e5_m_s": 3.45, "ballistic_conductance_1e15_S_m2": {"(001)": 0.181, "(100)": 0.211, "(010)": 0.176, "(110)": 0.191, "(101)": 0.231, "(011)": 0.187, "(111)": 0.212}}, "PBEsol": {"rho_lambda_1e-16_ohm_m2": {"xx": 47.2, "xz": -18.2, "yy": 39.7, "zx": -18.2, "zz": 43.2, "mean": 38.4}, "mean_speed_1e5_m_s": 3.35, "ballistic_conductance_1e15_S_m2": {"(001)": 0.194, "(100)": 0.223, "(010)": 0.183, "(110)": 0.198, "(101)": 0.244, "(011)": 0.196, "(111)": 0.221}}, "LAK": {"rho_lambda_1e-16_ohm_m2": {"xx": 56.4, "xz": -23.9, "yy": 41.3, "zx": -23.9, "zz": 49.9, "mean": 41.9}, "mean_speed_1e5_m_s": 3.48, "ballistic_conductance_1e15_S_m2": {"(001)": 0.178, "(100)": 0.204, "(010)": 0.172, "(110)": 0.185, "(101)": 0.224, "(011)": 0.183, "(111)": 0.206}}, "HSE06": {"rho_lambda_1e-16_ohm_m2": {"xx": 62.8, "xz": -27.6, "yy": 37.6, "zx": -27.6, "zz": 57.8, "mean": 43.7}, "mean_speed_1e5_m_s": 3.89, "ballistic_conductance_1e15_S_m2": {"(001)": 0.161, "(100)": 0.187, "(010)": 0.182, "(110)": 0.186, "(101)": 0.205, "(011)": 0.186, "(111)": 0.199}}, "r²SCAN with spin–orbit coupling": {"rho_lambda_1e-16_ohm_m2": {"xx": 55.4, "xz": -24.2, "yy": 46.4, "zx": -24.2, "zz": 53.2, "mean": 44.5}, "mean_speed_1e5_m_s": 3.12, "ballistic_conductance_1e15_S_m2": {"(001)": 0.168, "(100)": 0.199, "(010)": 0.159, "(110)": 0.172, "(101)": 0.216, "(011)": 0.166, "(111)": 0.19}}}, "at_0_K": {"Hall_coefficient_1e-10_m3_C": {"r²SCAN": {"equal_mean_free_paths": {"xx": -0.507, "xz": 6.47, "yy": 6.71, "zx": 5.19, "zz": 3.05, "mean": 3.08}, "equal_relaxation_times": {"xx": 0.653, "xz": 6.47, "yy": 8.44, "zx": 6.66, "zz": 3.98, "mean": 4.36}}, "LAK": {"equal_mean_free_paths": {"xx": -1.32, "xz": 7.18, "yy": 7.32, "zx": 5.7, "zz": 3.15, "mean": 3.05}, "equal_relaxation_times": {"xx": -0.129, "xz": 7.46, "yy": 8.66, "zx": 7.57, "zz": 4.31, "mean": 4.28}}, "HSE06": {"equal_mean_free_paths": {"xx": 1.2, "xz": 5.84, "yy": 10.5, "zx": 5.44, "zz": 2.63, "mean": 4.76}, "equal_relaxation_times": {"xx": 3.07, "xz": 4.78, "yy": 11.3, "zx": 5.79, "zz": 3.99, "mean": 6.13}}, "r²SCAN with spin–orbit coupling": {"equal_mean_free_paths": {"xx": -4.3, "xz": 7.65, "yy": 3.0, "zx": 5.14, "zz": 1.94, "mean": 0.214}, "equal_relaxation_times": {"xx": -12.4, "xz": 9.59, "yy": 0.151, "zx": 3.17, "zz": 1.84, "mean": -3.47}}}, "largest_change_of_a_component_with_finer_meshes_and_sheets_in_r²SCAN": {"equal_mean_free_paths": {"1e-10_m3_C": 0.021, "percent_of_the_largest_component": 0.3}, "equal_relaxation_times": {"1e-10_m3_C": 0.02, "percent_of_the_largest_component": 0.2}}}, "copper_calculated_likewise": {"Hall_coefficient_at_295_K_1e-10_m3_C": {"with_the_phonons'_scattering": {"r²SCAN": -0.399, "PBEsol": -0.389, "RPBE": -0.477}, "equal_mean_free_paths": {"r²SCAN": -0.357, "PBEsol": -0.358, "LAK": -0.35, "HSE06": -0.375}, "equal_relaxation_times": {"r²SCAN": -0.452, "PBEsol": -0.453, "LAK": -0.444, "HSE06": -0.472}}, "transverse_magnetoresistance_at_100_T_nm_percent": {"r²SCAN": 0.027, "PBEsol": 0.027, "LAK": 0.027, "HSE06": 0.028}}, "structure_in_r²SCAN": {"conventional_cell": {"lengths_A": [6.7857, 3.854, 7.3128], "angles_deg": [90.0, 108.38, 90.0]}, "primitive_vectors_A": [[6.7857, 0.0, 0.0], [0.0, 3.854, 0.0], [-2.3062, 0.0, 6.9396]], "fractional_sites": [["Cu", 0.1034, 0.25, 0.0922], ["Cu", 0.8966, 0.75, 0.9078], ["Nb", 0.3263, 0.25, 0.5061], ["Nb", 0.6737, 0.75, 0.4939], ["Te", 0.5059, 0.25, 0.2135], ["Te", 0.4941, 0.75, 0.7865], ["Te", 0.994, 0.25, 0.7091], ["Te", 0.006, 0.75, 0.2909]]}, "notes_on_the_results": {"doubts": ["In r²SCAN its bands' parts of the mean Hall coefficient for equal paths nearly cancel, so unequal scattering could change even its sign.", "In r²SCAN its ρλ differs 2.6-fold between directions, so a polycrystal's Hall coefficient can lie far from this mean."]}, "run_times": ["r²SCAN relaxation of the crystal, with a search for lower electronic states, in our DFT code (8 atoms): 201 s on 32 vCPUs (AMD EPYC 9755).", "r²SCAN Fermi sheets at 295 K, with their orbits in a magnetic field, in our DFT code (8 atoms): 109 s on 16 vCPUs (Intel Xeon).", "r²SCAN Fermi sheets at 0 K, with their orbits in a magnetic field, in our DFT code, 2 runs (8 atoms): 47 to 87 s each on 16 vCPUs (AMD EPYC 9755, Intel Xeon).", "PBEsol Fermi sheets at 295 K, with their orbits in a magnetic field, in our DFT code (8 atoms): 62 s on 16 vCPUs (AMD EPYC).", "LAK Fermi sheets at 295 K, with their orbits in a magnetic field, in our DFT code (8 atoms): 77 s on 16 vCPUs (AMD EPYC).", "LAK Fermi sheets at 0 K, with their orbits in a magnetic field, in our DFT code (8 atoms): 71 s on 16 vCPUs (Intel Xeon).", "HSE06 Fermi sheets at 295 K, with their orbits in a magnetic field, in our DFT code (8 atoms): 162 s on 16 vCPUs (AMD EPYC).", "HSE06 Fermi sheets at 0 K, with their orbits in a magnetic field, in our DFT code (8 atoms): 204 s on 16 vCPUs (Intel Xeon).", "r²SCAN with spin–orbit coupling Fermi sheets at 295 K, with their orbits in a magnetic field, in our DFT code (8 atoms): 135 s on 16 vCPUs (AMD EPYC).", "r²SCAN with spin–orbit coupling Fermi sheets at 0 K, with their orbits in a magnetic field, in our DFT code (8 atoms): 262 s on 16 vCPUs (Intel Xeon)."]}